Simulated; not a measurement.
{"property": "XPS core-level shifts at a defect", "host": "wurtzite AlN", "formula": "AlN", "space_group": "P6_3mc", "defect": "In on a site of Al", "symbol": "In_Al(0)", "charge": 0, "series": ["Core-level shifts of the host's atoms around a guest on a site of Al in wurtzite AlN"], "method": "Every value is calculated by DFT, and not measured, in the plane-wave PAW program VASP 6.6.1. The cell has 160 sites, on a lattice from r²SCAN in our DFT code, with one mean-value k-point, a cutoff of 410 eV and the PAW files Al_GW, In_d and N. The start is the lowest state of this charge in an earlier search of many sites, shapes and spins, in r²SCAN and HSE06. Its relaxation is in the meta-GGA r²SCAN, as a closed shell. That state's bonds, charges and core levels are used to choose at most three atoms, within 5.5 Å of the defect. On that structure, r²SCAN, the screened hybrid HSE06 and the GGA PBEsol give each one's binding energy as the difference of two total energies (ΔSCF), without and with a whole core hole. Its electron leaves the cell, the valence electrons relax, and the atoms and the other core electrons are held. The hole has no spin, and there is no spin–orbit coupling. Such an energy holds a constant of the PAW file, so only its shift is given, from a reference in the same supercell. Our own code aligns each cell with the perfect one by its far atoms' core levels, and takes out the potential of a charged defect's images, as Kumagai and Oba's point charges (Phys. Rev. B 89, 195205) in the crystal's calculated static permittivity. Bader charges are from critic2, with the smooth valence density summed in the whole density's basins, so they can differ from all-electron ones. The warm-ups start from neutral atoms' density, which in a charged cell draws a harmless warning from VASP's mixer (BRMIX).", "definitions": "A positive shift is to a higher binding energy. It's that between two peaks of one sample, with one Fermi level, in the limit of few defects. A defect that moves the Fermi level also moves all the peaks together, which isn't counted. A charged defect's own potential is counted, with no screening by free carriers or by a nearby defect of the other sign. The initial-state part is from the Kohn–Sham core level in the ground state, and the screening part is the rest, which is negative where the electrons screen the hole better than at the reference. The final state is the one that an SCF with a closed shell reached, and there are no satellites, widths or intensities. Few atoms lie beside a dilute defect, so a shift doesn't show that its peak could be seen. A small v is a vacancy.", "lab_check": "This method missed its lab check, whose mark was a mean miss of 25%. On 36 shifts of a host's atom with one or two known bonds changed, r²SCAN's mean miss was 0.63 eV, or 56% of the measured shifts' mean size (59% in HSE06 and 52% in PBEsol). Of the 34 that were measured at 0.3 eV or more, it gave 33 the right sign and 1 almost no shift, but it gave the smaller shift of Si–H in silicon the wrong sign. All are lines of O, C, Si, Ge or As, so no metal's line was checked, and none was measured at a lone defect in a bulk crystal. They are of the same bond at a surface, at an interface or in a film, where its strain, screening and charge differ. Our shift was too large in 13 of the 14 where our defect was charged (mostly O–H), and too small in 15 of the 22 where it was neutral. On 6 shifts between two forms of a guest, mostly in heavily doped or implanted samples, r²SCAN's mean miss was 2.55 eV (89%), with every sign right. Most of that miss is from two shifts in SiO₂ between forms of opposite charge, which it made about 2.5 times too large.", "known_error": "In our tests in r²SCAN, a cell about twice as large moved 35 shifts at 16 charged defects by a mean 0.02 eV (1.5% of their mean size) and at most 0.08, and 12 shifts at 6 neutral ones by a mean 0.04 eV (6%) and at most 0.15, at a deep defect in silicon. A cutoff of 600 eV with harder PAW files for the light elements moved 20 shifts by a mean 0.01 eV (0.7%). Like atoms' core levels in the perfect cells differ by up to 0.04 eV, and mostly by under 0.01, so a shift of under 0.1 eV means little. Searching 47 defects again, with three times the random moves, found a state that was over 0.1 eV lower at 5 of their 154 stable charges (3%), all in oxides.", "notes": ["In's own line isn't given, as this defect is the reference for In's other forms in this crystal.", "In our tests on a few gas molecules, the frozen core of this PAW file for Al put two Al 2p shifts a mean 0.15 eV (12%) off all-electron ΔSCF's in PySCF."], "lines": [{"line": "N 1s", "atom": "N4", "which": "the N whose bonds the defect changes most, or one of several such, which is on or near a site of its own, 2.1 Å from the nearest part of the defect", "neighbours_in_r²SCAN": "3 Al at 1.86 to 1.88 Å and 1 In at 2.09 Å", "Bader_charge_in_r²SCAN_e": -2.18, "against": "the line of N in the perfect crystal", "shift_eV": {"r²SCAN": -0.15, "HSE06": -0.13, "PBEsol": -0.11}, "agreement_between_methods": "The three methods agree on the sign. They span 0.04 eV, or 31% of their mean size.", "parts_in_r²SCAN_eV": {"initial_state": 0.04, "screening": -0.19}, "alignment_and_images_included_in_r²SCAN_eV": 0.09, "reference_sites_in_r²SCAN": [{"neighbours": "4 Al at 1.89 to 1.90 Å", "Bader_charge_e": -2.4}]}, {"line": "Al 2p", "atom": "Al19", "which": "of the Al at and around the defect, the one with the largest initial-state shift, which is on or near a site of its own, 5.0 Å from the nearest part of the defect", "neighbours_in_r²SCAN": "4 N at 1.89 to 1.92 Å", "Bader_charge_in_r²SCAN_e": 2.4, "against": "the line of Al in the perfect crystal", "shift_eV": {"r²SCAN": 0.08, "HSE06": 0.09, "PBEsol": 0.08}, "agreement_between_methods": "The three methods agree that it's within 0.1 eV of zero. They span 0.01 eV.", "parts_in_r²SCAN_eV": {"initial_state": 0.09, "screening": -0.01}, "alignment_and_images_included_in_r²SCAN_eV": 0.09, "reference_sites_in_r²SCAN": [{"neighbours": "4 N at 1.89 to 1.90 Å", "Bader_charge_e": 2.4}]}], "structure_in_r²SCAN": {"shape": "One In lies on a 4-fold site of Al, with 4 N at 2.09 to 2.11 Å.", "largest_force_eV_per_Å": 0.03, "triplet_above_the_closed_shell_at_this_structure_and_k_point_eV": 5.38, "nearest_and_most_shifted_atoms": {"columns": "atom, x, y and z (Å from the defect's middle), Bader charge (e), and initial-state shift (eV; Al 2p and N 1s) from its own site in the perfect crystal, or for one of the defect's own atoms from its reference", "rows": ["In1 0.000 0.000 0.000 +1.51 –", "N2 1.718 -0.996 -0.659 -2.18 +0.03", "N3 -1.719 -0.995 -0.658 -2.18 +0.03", "N4 -0.001 1.988 -0.657 -2.18 +0.04", "N5 0.000 -0.001 2.115 -2.19 +0.15", "N6 0.000 -0.001 -3.056 -2.40 +0.17", "Al7 0.000 1.829 -2.526 +2.40 -0.04", "Al8 -1.584 -0.917 -2.527 +2.40 -0.05", "Al9 1.584 -0.918 -2.527 +2.40 -0.05", "Al10 1.574 -0.912 2.546 +2.40 -0.03", "Al11 -0.001 1.818 2.547 +2.40 -0.03", "Al12 -1.576 -0.912 2.546 +2.40 -0.03", "Al13 3.148 -0.010 0.001 +2.40 -0.09", "Al14 -3.149 -0.009 0.001 +2.40 -0.09", "Al15 1.569 2.735 0.002 +2.40 -0.08", "Al16 -1.570 2.736 0.003 +2.40 -0.08", "Al17 -1.583 -2.729 0.000 +2.40 -0.08", "Al18 1.582 -2.730 -0.001 +2.40 -0.08", "Al19 0.000 -0.001 -4.971 +2.40 +0.09"]}, "primitive_cell_Å": ["3.1071 0.0000 0.0000", "-1.5536 2.6908 0.0000", "0.0000 0.0000 4.9789"], "supercell_matrix": [[-4, 0, 0], [1, -2, 2], [2, 5, 0]], "nearest_image_Å": 12.4}, "run_times": ["r²SCAN relaxation in VASP, with core levels and a triplet's single point (160 atoms): 278 s on 16 vCPUs (AMD EPYC).", "r²SCAN relaxation of the perfect cell in VASP, with core levels (160 atoms): 205 s on 16 vCPUs (AMD EPYC).", "r²SCAN single point in VASP, and its Bader charges in critic2, 2 runs (160 atoms): 218 to 245 s each on 16 vCPUs (AMD EPYC).", "r²SCAN single points without a core hole and with each, in VASP, from a semilocal warm-up, 3 runs (160 atoms): 252 to 608 s each on 16 vCPUs (AMD EPYC).", "HSE06 single point without a core hole, in VASP, from a semilocal warm-up, 2 runs (160 atoms): 450 to 627 s each on 16 vCPUs (AMD EPYC, Intel Xeon).", "HSE06 single point with a core hole, in VASP, from a semilocal warm-up, 4 runs (160 atoms): 383 to 602 s each on 16 vCPUs (AMD EPYC, Intel Xeon).", "PBEsol single points without a core hole and with each, in VASP, from a semilocal warm-up, 3 runs (160 atoms): 89 to 359 s each on 16 vCPUs (AMD EPYC, Intel Xeon).", "PBEsol single point without a core hole, in VASP, from a semilocal warm-up (160 atoms): 59 s on 16 vCPUs (Intel Xeon)."]}